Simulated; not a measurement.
{"formula": "Y2Rh2Ge", "space_group": "C2/c", "property": "electric field gradients and quadrupole couplings", "method": {"name": "r²SCAN", "program": "dft", "known_error": "In our tests on 74 crystals, 83 quadrupole couplings of various elements lay typically 10% from the measured ones, and within 25% four times in five, though small ones can be far off."}, "notes": ["The gradients are for atoms at rest. Vzz is the tensor's principal value of largest size. A coupling is the size of eQVzz/h, for the isotope's tabulated quadrupole moment Q (Stone, IAEA, INDC(NDS)-0833, 2021)."], "caution": "Some of these results are doubtful; see the notes after them.", "structure": {"cell": {"a": 9.912, "b": 5.386, "c": 7.635, "beta": 103.61}, "sites": [["Y", "8f", 0.1479, 0.1462, 0.1493], ["Rh", "8f", 0.1307, 0.368, 0.5018], ["Ge", "4e", 0, 0.6471, 0.25]], "relaxed_in": "r²SCAN", "starting_structure": "a calculated one from the Alexandria database"}, "values": {"sites": {"Y": {"Vzz_1e21_V_per_m2": 6.64, "asymmetry": 0.89}, "Rh": {"Vzz_1e21_V_per_m2": 13.3, "asymmetry": 0.88}, "Ge": {"Vzz_1e21_V_per_m2": -5.31, "asymmetry": 0.41, "Vzz_axis": "at 24° to its shortest bond (to Rh)", "isotope": "73Ge", "quadrupole_coupling_size_MHz": 25.2, "highest_NQR_line_MHz": 4.14}}}, "ground_state": {"method": "r²SCAN", "program": "dft", "energy_above_hull_meV_per_atom": 42, "magnetic_order": "none"}, "notes_on_the_results": {"notes": ["By Löwdin's projections, Ge's p orbital along the axis of Vzz holds 1.03 electrons, and the two across it 1.01 each on average. These counts move charge from anions to cations, so they compare only between sites with like neighbours, and to about 0.03 electron. In our tests an imbalance of under 0.2 electron followed the gradient poorly.", "At Y and Rh, a coarser mesh of k-points may change the gradient by up to a quarter, or by 0.04 × 10²¹ V/m² where it is small.", "Where the asymmetry is near 1, Vzz's sign and axis say little."]}, "run_times": {"this_property": ["r²SCAN single point with electric field gradients, 2 runs (10 atoms): 23 s (1,008 k-points) and 33 s (1,920 k-points) on 16 vCPUs (AMD EPYC).", "r²SCAN single point (10 atoms, 480 k-points): 19 s on 16 vCPUs (AMD EPYC).", "Together these used 20 vCPU-minutes."]}}